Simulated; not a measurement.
{"formula": "C4H21NO6", "space_group": "P2_1/m", "property": "spin–orbit splittings at the band edges", "method": {"name": "r²SCAN with spin–orbit coupling", "program": "dft", "known_error": "In our tests on 11 semiconductors with no atom heavier than tellurium, r²SCAN's split-off energies were typically 5% under the measured ones (in Carrier and Wei, arXiv:cond-mat/0403409), while its gaps are usually too narrow, and its spin splittings have had only one test against measurement (Sakano et al., arXiv:1205.3005)."}, "notes": ["The bands, and so the gap, were made self-consistent with spin–orbit coupling, with no atom moved.", "The crystal has an inversion, which with time reversal keeps every level twofold, so no band's spins are split.", "Coordinates of k are in the reciprocal axes of the conventional cell.", "The remaining notes are on the crystal's structure and ground state.", "In a crystal of molecules, the gap in r²SCAN+rVV10 was typically 35 to 45% narrower than by G₀W₀ in our tests."], "structure": {"cell": {"a": 7.423, "b": 7.88, "c": 8.47, "beta": 103.34}, "sites": [["C", "4f", 0.1979, 0.1027, 0.1577], ["C", "4f", 0.2325, 0.1518, 0.3372], ["H", "2e", 0.0983, 0.25, 0.9531], ["H", "2e", 0.6535, 0.25, 0.6039], ["H", "2e", 0.6688, 0.25, 0.96], ["H", "2e", 0.8597, 0.25, 0.5899], ["H", "2e", 0.8776, 0.25, 0.0725], ["H", "4f", 0.1169, -0.0133, 0.1286], ["H", "4f", 0.1443, 0.1499, 0.7005], ["H", "4f", 0.1218, 0.1031, 0.39], ["H", "4f", 0.2927, 0.5895, 0.6176], ["H", "4f", 0.2936, 0.5933, 0.8024], ["H", "4f", 0.3301, 0.085, 0.1222], ["H", "4f", 0.3626, 0.0987, 0.4064], ["H", "4f", 0.4561, 0.1497, 0.7426], ["O", "2e", 0.0685, 0.25, 0.7109], ["O", "2e", 0.5378, 0.25, 0.7575], ["O", "2e", 0.7307, 0.25, 0.5233], ["O", "2e", 0.7393, 0.25, 0.0735], ["O", "4f", 0.2999, 0.5146, 0.7124], ["N", "2e", 0.0972, 0.25, 0.0734]], "relaxed_in": "r²SCAN+rVV10", "starting_structure": "a measured one from the Crystallography Open Database"}, "values": {"r²SCAN_gap_without_the_coupling_eV": 5.06, "r²SCAN_gap_with_the_coupling_eV": 5.06, "valence_top_at": "zone-boundary point k = (0.5, 0, 0)", "conduction_bottom_at": "Γ", "valence_spin_splitting_meV": 0, "valence_spin_splitting_coefficient_α_eV_Å": 0, "conduction_spin_splitting_meV": 0, "conduction_spin_splitting_coefficient_α_eV_Å": 0}, "ground_state": {"method": "r²SCAN+rVV10", "program": "dft", "energy_above_hull_meV_per_atom": 41, "magnetic_order": "none"}, "notes_on_the_results": {"notes": ["Without the coupling, neither edge is a threefold level that lies clear of the other bands, so no split-off energy is given.", "The remaining notes are on the crystal's structure and ground state.", "Its volume ends 10% smaller than in the measured structure from which it began. The calculation leaves out thermal and zero-point expansion."]}, "run_times": {"this_property": ["r²SCAN single point, 2 runs (64 atoms): 6 s (3×3×3 k-mesh) and 28 s (80 k-points) on 16 vCPUs (Intel Xeon).", "r²SCAN single point with band energies, 2 runs (64 atoms, 3×3×3 k-mesh): 16 s (bands at 74 k-points) and 22 s (bands at 19 k-points) on 16 vCPUs (Intel Xeon).", "r²SCAN+SOC single point with band energies (64 atoms, 3×3×3 k-mesh, with a search for the band edges over many further k-points): 19 s on 16 vCPUs (Intel Xeon).", "Together these used 24 vCPU-minutes."]}}